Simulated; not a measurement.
{"formula": "Zn2V2O7", "space_group": "C2/c", "property": "thermal expansion", "method": {"name": "the quasi-harmonic approximation to first order (Grüneisen's relation), by finite displacements in r²SCAN", "program": "The DFT code for the forces and stresses, with our own scripts for the phonons and their sums", "known_error": "In our test of r²SCAN on 31 insulators without moments, mostly simple and all bonded in three dimensions, the mean coefficient near 300 K was typically 9% from the measured one, and nine in ten were within 20%, while the seven whose axes were compared, all uniaxial, were typically 1 × 10⁻⁶/K off along an axis and 4 at worst, which a crystal that expands more may exceed."}, "notes": ["The phonons are frozen waves at 3 special wavevectors, in supercells of up to 44 atoms, with the crystal pulled and pushed by up to 0.8%.", "The modes and the stiffness are kept as at 0 K, so above 300 K a real crystal's coefficient usually rises further than these do.", "The full quasi-harmonic approximation, which lets the crystal soften as it swells and here, as a simplification, takes each frequency as a straight line in the strain, tends to overshoot in insulators.", "The listed modes are at the volume of 0 K, and their Grüneisen parameters are for pressure from all sides. A single mode's is less sure than a group's, above all at a low frequency.", "Left out are defects, melting and other changes of phase, and any anharmonicity beyond the modes' shift with strain.", "A mean coefficient is over the directions, and at one temperature unless a range is named. The bulk moduli are Reuss's bound. Those at 0 and 300 K are the static lattice's at those temperatures' volumes, so they have only the softening that comes from swelling. The modes are grouped by frequency, and their Grüneisen parameters are weighted by heat capacity. Those, the thermal pressures and any compliances are at the volume of 0 K with zero-point motion, and the mean coefficient is the thermal pressure over three times the modulus there.", "Wavevectors q are in the reciprocal axes of the conventional cell. After ≡ comes the shortest equivalent one.", "The remaining notes are on the crystal's structure and ground state.", "In our tests on thirteen oxides of pentavalent V, the gap in r²SCAN was from 13% narrower than the measured one to 30% wider, and more often wider."], "structure": {"cell": {"a": 7.47, "b": 8.262, "c": 10.1, "beta": 111.62}, "sites": [["Zn", "8f", 0.1773, 0.0744, 0.4791], ["V", "8f", 0.2436, 0.255, 0.7936], ["O", "4e", 0, 0.6879, 0.25], ["O", "8f", 0.1108, 0.096, 0.105], ["O", "8f", 0.2156, 0.2703, 0.3618], ["O", "8f", 0.2169, 0.4163, 0.1143]], "relaxed_in": "r²SCAN", "starting_structure": "a calculated one from the Materials Project"}, "values": {"mean_linear_expansion_at_300_K_1e-6_per_K": 1.5, "expansion_by_axis_at_300_K_1e-6_per_K": {"a": 1.0, "b": 5.4, "c": 1.7}, "principal_expansions_at_300_K_1e-6_per_K": [-5.4, 4.5, 5.4], "mean_linear_expansion_by_temperature_1e-6_per_K": {"100 K": -1.2, "200 K": 0.4, "300 K": 1.5, "400 K": 2.1, "500 K": 2.5, "700 K": 2.9, "1000 K": 3.1, "1300 K": 3.2}, "mean_linear_expansion_from_300_to_1000_K_1e-6_per_K": 2.7, "fully_quasi_harmonic_expansion_at_300_K_1e-6_per_K": 1.5, "mean_gruneisen_parameter_at_300_K": 0.1, "mean_frequency_by_third_of_the_modes_cm-1": {"lowest": 126, "middle": 307, "highest": 712}, "gruneisen_parameter_by_third_of_the_modes": {"lowest": -0.4, "middle": 0.5, "highest": 0.5}, "part_of_mean_expansion_by_third_of_the_modes_1e-6_per_K": {"lowest": -2.4, "middle": 2.6, "highest": 1.4}, "thermal_pressure_at_300_K_MPa_per_K": 0.23, "zero_point_swelling_percent_of_volume": 0.55, "volume_at_300_K_Å3_per_atom": 13.24, "density_at_300_K_g_per_cm3": 3.93, "static_bulk_modulus_GPa": 52, "bulk_modulus_at_0_K_GPa": 52, "bulk_modulus_at_300_K_GPa": 52, "heat_capacity_at_constant_pressure_at_300_K_J_per_K_mol_atoms": 18.6, "specific_heat_at_300_K_J_per_g_K": 0.593, "calculated_wavevectors": [{"at": "q = (0, 0, 1/2)", "percent_of_zone": 25.0, "modes_as_cm-1_and_gruneisen_parameter": [[48, 0.0], [48, 0.0], [58, -0.2], [58, -0.2], [78, 0.1], [78, 0.1], [95, -0.4], [95, -0.4], [104, -2.2], [104, -2.2], [120, 0.3], [120, 0.3], [134, 0.1], [134, 0.1], [146, -0.3], [146, -0.3], [161, 0.7], [161, 0.7], [186, -0.38], [186, -0.38], [194, -0.51], [194, -0.51], [236, -0.02], [236, -0.02], [246, 0.77], [246, 0.77], [264, 0.69], [264, 0.69], [269, 0.23], [269, 0.23], [291, 0.85], [291, 0.85], [309, -0.08], [309, -0.08], [331, 0.4], [331, 0.4], [357, 0.21], [357, 0.21], [365, -0.04], [365, -0.04], [366, 0.45], [366, 0.45], [380, 1.04], [380, 1.04], [397, 0.52], [397, 0.52], [433, 0.86], [433, 0.86], [463, 0.69], [463, 0.69], [529, -0.08], [529, -0.08], [696, 0.66], [696, 0.66], [788, 0.5], [788, 0.5], [833, 0.31], [833, 0.31], [860, 0.52], [860, 0.52], [916, 0.44], [916, 0.44], [930, 0.1], [930, 0.1], [976, 0.17], [976, 0.17]]}, {"at": "q = (1/2, 1/2, 1/2)", "percent_of_zone": 50.0, "modes_as_cm-1_and_gruneisen_parameter": [[61, -2.1], [64, -2.7], [78, 0.5], [80, -1.9], [82, 0.2], [98, -0.9], [99, -0.2], [103, -0.4], [106, -0.1], [112, 0.0], [120, -0.6], [121, 0.2], [131, -1.1], [143, -0.5], [155, -0.2], [156, 0.0], [161, -0.5], [171, -0.11], [176, -0.56], [187, 0.51], [197, -0.08], [213, -0.17], [218, 0.0], [232, 0.98], [232, 0.33], [233, 0.37], [248, 0.27], [251, 0.8], [260, 0.12], [272, 0.41], [299, 0.9], [304, 0.53], [309, 1.12], [311, 0.63], [329, 0.12], [329, 0.85], [337, 0.05], [341, -0.35], [353, 0.46], [360, 0.05], [363, 0.37], [368, 1.16], [378, 0.64], [386, 0.68], [396, 0.98], [414, 0.6], [435, 0.48], [443, 0.59], [449, 0.91], [464, 0.89], [521, -0.35], [525, -0.4], [718, 0.79], [737, 0.51], [765, 0.5], [824, 0.52], [833, 0.37], [838, 0.39], [849, 0.47], [874, 0.45], [875, 0.58], [907, 0.46], [934, 0.04], [943, 0.22], [957, 0.11], [991, 0.12]]}, {"at": "q = (1, 0, 1/2) ≡ (0, 1, 1/2)", "percent_of_zone": 25.0, "modes_as_cm-1_and_gruneisen_parameter": [[71, -0.3], [71, -0.3], [75, -0.7], [75, -0.7], [84, -0.3], [84, -0.3], [114, -0.1], [114, -0.1], [120, 0.0], [120, 0.0], [130, -1.0], [130, -1.0], [138, 0.4], [138, 0.4], [154, -0.5], [154, -0.5], [162, -0.1], [162, -0.1], [175, -0.36], [175, -0.36], [188, -0.03], [188, -0.03], [234, 0.03], [234, 0.03], [237, 0.17], [237, 0.17], [246, 1.07], [246, 1.07], [255, 0.98], [255, 0.98], [310, 0.03], [310, 0.03], [315, 0.5], [315, 0.5], [328, 0.94], [328, 0.94], [349, 0.1], [349, 0.1], [361, 0.2], [361, 0.2], [367, 0.55], [367, 0.55], [370, 0.72], [370, 0.72], [416, 0.76], [416, 0.76], [429, 0.75], [429, 0.75], [437, 0.56], [437, 0.56], [539, -0.21], [539, -0.21], [727, 0.64], [727, 0.64], [759, 0.5], [759, 0.5], [843, 0.46], [843, 0.46], [867, 0.29], [867, 0.29], [900, 0.49], [900, 0.49], [932, 0.18], [932, 0.18], [971, 0.06], [971, 0.06]]}]}, "measured": ["The measured bulk modulus is 58 ± 9 GPa (quoted by Turnbull et al., Inorganic Chemistry, 2022).", "Measured: bulk modulus 58 GPa (powder, synchrotron XRD under pressure).", "Measured on V2Zn2O7 (C2/m): volume 12.71 Å³/atom (diffraction)."], "ground_state": {"method": "r²SCAN", "program": "dft", "energy_above_hull_meV_per_atom": 0, "magnetic_order": "none"}, "notes_on_the_results": {"notes": ["As a check, a set that samples the zone more coarsely (one special wavevector, in a supercell of 44 atoms) gives a mean coefficient of 1.9 × 10⁻⁶/K and a mean Grüneisen parameter of 0.13, both at 300 K. In one direction the two sets' coefficients differ by up to 1.2 × 10⁻⁶/K. Both sets were chosen from the lattice alone, since none of the learned potentials could guide the choice.", "In the coarser set of wavevectors, the Grüneisen parameters of the groups of modes differ by up to 0.06, and their mean frequencies by up to 1%.", "Modes with a negative Grüneisen parameter, which stiffen as the crystal swells, take 3.0 × 10⁻⁶/K from the mean coefficient, which is 67% of what the rest adds. In the coarser set that share is 60%. They lie at 123 cm⁻¹ on average, with 48% of their kinetic energy on O.", "In so low a symmetry the expansion's principal directions needn't be the cell's axes. That of the lowest coefficient lies at 54° to a, 90° to b and 58° to c, and that of the highest at 90° to a, 0° to b and 90° to c. At the rate that holds at 300 K, β changes by +0.52° for each 1000 K.", "In DFT the crystal has no imaginary mode at the wavevectors that were calculated for these numbers, at the volume that it has at rest. It is stable throughout the zone in the learned potential PET-MAD, on a structure that the potential relaxed and DFT didn't.", "A separate calculation of its harmonic spectrum, by frozen waves, found no imaginary mode at its own wavevectors."]}, "run_times": {"this_property": ["The learned potential PET-OMAD, relaxation, and quasi-harmonic phonons in supercells (22-atom unit cell): 2.8 min on 16 vCPUs (AMD EPYC).", "The learned potential PET-MAD, relaxation, and quasi-harmonic phonons in supercells (22-atom unit cell): 2.4 min on 16 vCPUs (Intel Xeon).", "The learned potential PET-OMat, relaxation, and quasi-harmonic phonons in supercells (22-atom unit cell): 2.4 min on 16 vCPUs (AMD EPYC).", "r²SCAN single point, 64 runs (22 atoms, 75 k-points): 17 to 27 s each on 4 vCPUs (AMD EPYC), summing to 23 min.", "r²SCAN single point, 800 runs (44 atoms): from 13 s (30 k-points) to 43 s (36 k-points) on 16 vCPUs, summing to 5.0 h.", "Together these used 84 vCPU-hours."]}}